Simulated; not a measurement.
{"formula": "BaAu2Sb2", "space_group": "P4/nmm", "property": "Mössbauer parameters", "of": {"nucleus": "197Au"}, "method": {"name": "r²SCAN+rVV10", "program": "dft", "known_error": "Those of linear gold(I) were 11 to 38% too small, and those of square-planar gold(III) up to 1.9 mm/s off, most of all where the measured one is near zero."}, "notes": ["Spin–orbit coupling is left out, which can move the gradients at and beside Au and Sb. In our tests it moved some heavy elements' by next to nothing, and Bi's in Bi₂Se₃ by over half."], "caution": "Some of these results are doubtful; see the notes after them.", "structure": {"origin_choice": 2, "cell": {"a": 4.922, "c": 10.891}, "sites": [["Ba", "2c", 0.25, 0.25, 0.2407], ["Au", "2a", 0.75, 0.25, 0], ["Au", "2c", 0.25, 0.25, 0.6261], ["Sb", "2b", 0.75, 0.25, 0.5], ["Sb", "2c", 0.25, 0.25, 0.8741]], "relaxed_in": "r²SCAN+rVV10", "starting_structure": "a calculated one from the Open Quantum Materials Database"}, "values": {"sites": {"Au1": {"isomer_shift_mm_per_s": null, "quadrupole_splitting_mm_per_s": -0.56, "Vzz_1e21_V_per_m2": -5.31, "asymmetry": 0, "Vzz_axis": "along c"}, "Au2": {"isomer_shift_mm_per_s": null, "quadrupole_splitting_mm_per_s": -0.82, "Vzz_1e21_V_per_m2": -7.72, "asymmetry": 0, "Vzz_axis": "along c (towards a neighbouring Sb)"}}}, "ground_state": {"method": "r²SCAN+rVV10", "program": "dft", "energy_above_hull_meV_per_atom": 0, "magnetic_order": "none"}, "notes_on_the_results": {"notes": ["The parameters are for atoms at rest. Velocities are for the γ ray of 77.3 keV. The splitting has the sign of eQVzz, for the ground level's tabulated quadrupole moment Q of +547 mb (Stone, IAEA, INDC(NDS)-0833, 2021). A site's number counts its element's sites in the structure's order.", "At Au1 the isomer shift comes out as +1.98 mm/s.", "At Au2 the isomer shift comes out as +2.27 mm/s.", "At Au2, a coarser mesh of k-points changes the quadrupole splitting by 0.06 mm/s.", "By Löwdin's projections in the DFT code, Au1's d orbitals hold 9.70 electrons, and dxy + dx²−y² − (dxz + dyz)/2 − dz² is 0.00, with z along the axis of Vzz; Au2's d orbitals hold 9.63 electrons, and dxy + dx²−y² − (dxz + dyz)/2 − dz² is −0.01, with z along the axis of Vzz. These counts move charge from anions to cations, so they compare only between sites with like neighbours, and to about 0.03 electron. A positive imbalance makes Vzz more positive, but uneven p orbitals, which aren't counted, often outweigh it.", "The isomer shift is against a source in Pt, from the density at the nucleus by a straight line that is fitted to the measured shifts of 12 sites. It misses those by nearly a fifth of their range, so the shift isn't given as a value."]}, "run_times": {"this_property": ["r²SCAN+rVV10 single point with electric field gradients (10 atoms, 1,440 k-points): 1.7 min on 4 vCPUs (Intel Xeon).", "r²SCAN+rVV10 single point with electric field gradients on a coarser k-mesh as a check (10 atoms, 648 k-points): 1.8 min on 4 vCPUs (Intel Xeon).", "r²SCAN+rVV10 single point (10 atoms, 384 k-points): 35 s on 4 vCPUs (AMD EPYC).", "Together these used 16 vCPU-minutes."]}}